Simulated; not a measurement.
{"material": "amorphous As₃₈Ge₂₇Se₃₅", "family": "infrared chalcogenide glasses", "design": {"base": "Se", "second": "Ge", "second_percent": 27, "third": "As", "third_percent": 38, "fourth": null, "fourth_percent": 0}, "nominal_atomic_percent": {"As": 38.0, "Ge": 27.0, "Se": 35.0}, "method": "One cell of this glass, which learned potentials quenched from the melt and DFT then relaxed. One cell's values scatter about the glass's. The melts were cooled under a load, which was chosen to bring six trial glasses near their measured densities. So fast a quench leaves more disorder than a real glass has, and the composition may really crystallise or unmix. VASP then calculated the cells in r²SCAN+rVV10 at one k-point, without spin. A cell counts as relaxed if no force is over 0.15 eV/Å. A learned potential proposes how the ions follow a strain or a field, and directions in which it slides are pinned. That can leave one cell's modulus a fifth too high. The moduli are Voigt's averages, an upper bound. Neighbours are counted within 0.4 Å of the sum of their covalent radii but not across four-membered rings, and their means are over the atoms. The mean bond length averages each kind of bond's median. The formation energy is from the elements' crystals and molecules, whose runs had their own cutoff and k-meshes, with no correction. The electrons' responses are plain r²SCAN's. The spectrum is of independent electrons on a finer mesh, with the empty bands raised by HSE06's shift. Tauc's line is fitted where α is 100,000 to 400,000 per cm. The index is at 1550 nm, from that spectrum alone. The index leaves out the defects' absorption, below the Tauc gap or under 0.25 eV in r²SCAN. A nearly gapless cell's index can be a fifth from the others'.", "check_against_measurements": {"summary": "Against measurements on chalcogenide films and glasses, this method's mean error, and its root-mean-square error in a change, were: density 3% low and 4% (32 cases, and 1 with no value); Young's modulus 14% low and 20% (32 cases); index 7% high and 11% (18 cases); dielectric constant κ 4% high and 24% (8 cases, and 2 with no value); Tauc gap 22% low and 29% (27 cases). Over amorphous materials of all sorts, they were 1% high and 2% for 50 bond lengths, and 1% high and 13% for 53 coordination numbers. Between like materials the Tauc gap did no better than predicting no change. There were too few cases to judge dielectric constant κ. No formation energy or thermal conductivity was compared.", "properties": {"density": {"bar": "met", "least_change_taken_as_resolved": "10%"}, "Young's modulus": {"bar": "missed, with an error in a change of 20%, against a bar of 13% and 44% for predicting no change", "least_change_taken_as_resolved": "22%"}, "refractive index": {"bar": "missed, with an error in a change of 11%, against a bar of 3.5% and 22% for predicting no change", "least_change_taken_as_resolved": "13%"}, "mean bond length": {"bar": "missed, with an error in a change of 2.7% among films, against a bar of 2% and 22% for predicting no change", "least_change_taken_as_resolved": "4%"}, "mean coordination number": {"bar": "missed, with an error in a change of 13% (15% among films), against a bar of 10% and 69% for predicting no change", "least_change_taken_as_resolved": "17%"}}, "failed": {"Tauc gap, between like materials": "an error in a change of 29%, against a bar of 9% and 24% for predicting no change"}}, "atoms_in_the_cell": {"As": 38, "Ge": 27, "Se": 35}, "density_g_per_cm3": 4.683, "youngs_modulus_gpa": 25.719, "mean_coordination": 2.9, "mean_bond_length_angstrom": 2.449, "formation_energy_ev_per_atom": -0.044, "bulk_modulus_gpa": 17.854, "shear_modulus_gpa": 10.207, "failures": [], "structure_from_the_learned_potential": {"cubic_cell_side_angstrom": 13.87, "positions_angstrom": {"As": [[2.176, 5.878, 10.621], [7.945, 6.84, 9.317], [5.552, 5.838, 11.382], [6.472, 6.379, 0.355], [2.1, 13.525, 4.376], [10.322, 8.121, 6.501], [5.554, 8.099, 1.899], [3.566, 1.04, 9.953], [13.719, 3.016, 9.428], [4.12, 8.438, 9.236], [12.444, 5.043, 8.86], [2.584, 11.433, 7.185], [3.471, 6.145, 12.717], [6.839, 2.704, 11.411], [10.531, 3.842, 3.686], [4.366, 2.888, 11.333], [10.057, 10.306, 5.4], [0.803, 4.006, 11.49], [3.36, 12.883, 13.146], [5.2, 11.878, 2.733], [8.979, 2.13, 4.588], [6.165, 8.061, 10.606], [4.478, 1.031, 0.185], [5.587, 0.406, 2.35], [1.668, 9.077, 0.891], [2.245, 5.103, 6.922], [12.772, 5.673, 11.229], [8.694, 12.946, 7.105], [8.255, 8.686, 7.692], [3.688, 13.42, 6.262], [12.194, 13.771, 2.62], [12.546, 10.944, 5.513], [9.96, 2.414, 8.875], [6.643, 0.066, 8.033], [2.764, 11.628, 2.965], [4.134, 4.699, 9.653], [0.312, 7.272, 13.67], [1.491, 2.812, 7.593]], "Ge": [[12.008, 0.556, 11.497], [3.326, 8.606, 12.964], [3.109, 7.659, 2.413], [7.574, 3.978, 2.361], [6.13, 12.067, 9.553], [12.184, 9.474, 7.491], [11.534, 8.825, 0.224], [7.477, 2.162, 9.078], [13.284, 2.643, 6.264], [9.966, 1.189, 6.733], [2.136, 4.494, 4.482], [3.511, 1.314, 3.228], [11.609, 2.595, 13.001], [11.666, 4.471, 5.731], [12.248, 2.432, 2.623], [0.142, 6.296, 7.423], [1.936, 0.918, 11.998], [9.489, 10.502, 1.672], [10.407, 13.721, 0.891], [5.577, 12.24, 5.094], [9.382, 6.668, 3.59], [13.658, 11.936, 13.35], [2.362, 10.207, 4.974], [4.744, 10.534, 8.063], [8.04, 4.01, 5.882], [4.87, 13.31, 11.257], [9.359, 9.736, 9.578]], "Se": [[9.233, 9.161, 13.61], [5.924, 10.106, 6.033], [0.189, 13.73, 1.18], [0.175, 13.241, 10.979], [11.869, 10.579, 1.853], [5.273, 9.597, 0.057], [2.936, 9.777, 10.903], [0.43, 2.645, 4.052], [6.894, 0.436, 12.185], [5.492, 4.371, 1.113], [11.195, 12.528, 12.799], [8.63, 9.337, 3.593], [2.6, 2.182, 1.241], [3.295, 8.014, 4.779], [0.367, 8.493, 8.276], [4.07, 3.109, 4.716], [7.145, 5.675, 4.364], [13.2, 3.43, 0.683], [8.412, 12.582, 1.433], [6.369, 3.671, 7.521], [13.018, 8.946, 12.267], [9.59, 1.995, 0.264], [0.147, 9.455, 4.375], [9.807, 4.959, 7.168], [11.399, 10.889, 9.233], [8.779, 5.942, 1.231], [10.772, 4.399, 11.745], [9.767, 7.642, 10.725], [7.931, 11.135, 10.87], [2.032, 5.523, 2.313], [7.791, 13.071, 4.877], [12.267, 6.823, 1.215], [12.923, 6.402, 5.252], [12.27, 0.515, 6.419], [10.143, 0.31, 10.059]]}}, "structure_relaxed_by_dft": {"cubic_cell_side_angstrom": 13.899, "positions_angstrom": {"As": [[2.276, 5.965, 10.536], [8.146, 6.841, 9.4], [5.694, 5.877, 11.464], [6.479, 6.408, 0.434], [2.059, 13.474, 4.396], [10.425, 8.172, 6.464], [5.513, 8.182, 1.915], [3.596, 1.102, 10.0], [13.549, 3.113, 9.619], [4.299, 8.364, 9.197], [12.391, 5.202, 9.011], [2.634, 11.287, 7.184], [3.556, 6.199, 12.664], [6.82, 2.706, 11.504], [10.562, 3.854, 3.669], [4.355, 2.92, 11.446], [10.105, 10.358, 5.335], [0.832, 4.166, 11.53], [3.263, 12.886, 13.166], [5.139, 11.832, 2.713], [8.965, 2.183, 4.588], [6.318, 8.096, 10.64], [4.393, 1.007, 0.231], [5.551, 0.325, 2.366], [1.636, 9.108, 0.693], [2.169, 4.914, 7.252], [12.835, 5.849, 11.37], [8.503, 12.998, 7.099], [8.333, 8.622, 7.679], [3.636, 13.336, 6.295], [12.293, 13.708, 2.589], [12.658, 10.885, 5.32], [9.893, 2.441, 8.899], [6.505, 0.14, 8.091], [2.686, 11.608, 2.949], [4.256, 4.722, 9.716], [0.635, 6.872, 0.117], [1.261, 2.698, 7.814]], "Ge": [[12.021, 0.646, 11.529], [3.39, 8.646, 12.873], [3.033, 7.723, 2.281], [7.509, 4.031, 2.471], [6.075, 12.092, 9.58], [12.297, 9.555, 7.407], [11.684, 8.892, 13.856], [7.428, 2.193, 9.14], [13.22, 2.545, 6.281], [9.86, 1.197, 6.761], [2.329, 4.558, 4.696], [3.528, 1.281, 3.368], [11.623, 2.662, 13.075], [11.662, 4.399, 5.753], [12.317, 2.361, 2.702], [0.131, 6.252, 7.514], [1.909, 0.914, 12.032], [9.57, 10.46, 1.597], [10.465, 13.719, 0.899], [5.514, 12.22, 5.069], [9.424, 6.657, 3.643], [13.655, 11.839, 13.162], [2.423, 10.106, 4.937], [4.853, 10.484, 8.034], [8.031, 4.05, 5.931], [4.83, 13.341, 11.309], [9.418, 9.857, 9.486]], "Se": [[9.297, 9.108, 13.58], [6.095, 10.131, 6.03], [0.2, 13.698, 1.153], [0.134, 13.322, 10.931], [11.926, 10.567, 1.743], [5.341, 9.606, 13.885], [3.056, 9.784, 10.794], [0.412, 2.646, 4.133], [6.874, 0.428, 12.24], [5.442, 4.397, 1.201], [11.219, 12.603, 12.792], [8.676, 9.373, 3.568], [2.667, 2.271, 1.401], [3.385, 7.914, 4.673], [0.379, 8.51, 8.29], [4.054, 2.823, 5.112], [7.146, 5.76, 4.448], [13.252, 3.362, 0.731], [8.474, 12.542, 1.44], [6.38, 3.799, 7.622], [12.939, 9.374, 12.012], [9.612, 1.966, 0.264], [0.217, 9.237, 4.397], [9.818, 5.003, 7.183], [11.349, 11.125, 8.929], [8.771, 5.931, 1.274], [10.817, 4.532, 11.889], [9.992, 7.803, 10.66], [7.984, 11.223, 10.805], [1.686, 5.768, 2.025], [7.618, 13.32, 4.868], [12.311, 6.901, 1.069], [12.995, 6.311, 5.317], [12.131, 0.437, 6.472], [10.141, 0.351, 10.105]]}}, "run_times": ["melt and quench on a learned NEP in LAMMPS, and an anneal on PET-MAD-S 1.6, 6 runs (100 atoms): 946 to 1,422 s each on 4 vCPUs (AMD EPYC).", "r²SCAN+rVV10 relaxation in VASP, 6 runs (100 atoms): 298 to 842 s each on 16 vCPUs (AMD EPYC, Intel Xeon).", "r²SCAN response to a field in VASP, 4 runs (100 atoms): 1,530 to 2,352 s each on 16 vCPUs (AMD EPYC).", "r²SCAN+rVV10 force constants in VASP, 4 runs (100 atoms): 448 to 685 s each on 16 vCPUs (AMD EPYC, Intel Xeon).", "r²SCAN+rVV10 elastic constants in VASP, 6 runs (100 atoms): 498 to 1,169 s each on 16 vCPUs (AMD EPYC).", "HSE06 levels in VASP, 4 runs (100 atoms): 92 to 198 s each on 16 vCPUs (AMD EPYC, Intel Xeon).", "r²SCAN optical spectrum in VASP, 4 runs (100 atoms): 435 to 594 s each on 16 vCPUs (AMD EPYC, Intel Xeon)."]}